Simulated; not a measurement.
{"formula": "Na3AlO3", "space_group": "P2_1/c", "property": "effective masses", "method": {"name": "r²SCAN without spin–orbit coupling or phonons, as the bare bands' conductivity masses, averaged over each edge's carriers at 300 K", "program": "The DFT code and BoltzTraP2 26.3.1", "known_error": "We have no test on bands as narrow as its holes', whose masses depend strongly on the functional, and whose real carriers often hop as small polarons, while in our tests the electrons' masses of 12 semiconductors were 8% off HSE06's."}, "notes": ["A carrier's mass is the harmonic mean over directions.", "The distance to the next band is the least at one k-point, among the states within 0.1 eV of the edge.", "Coordinates of k are in the reciprocal axes of the conventional cell.", "The remaining notes are on the crystal's structure and ground state.", "The gap in r²SCAN is typically 20 to 30% too narrow, by our tests."], "values": {"electron_mass_mₑ": 0.43, "electron_masses_by_direction_mₑ": {"at 16° from [10−1]": 0.41, "at 8° from [101]": 0.44, "along b": 0.45}, "electron_density_of_states_mass_mₑ": 0.43, "effective_density_of_conduction_states_at_300_K_per_cm3": 7e+18, "conduction_bottom_at": "Γ", "distance_to_the_next_conduction_band_eV": 1.85, "hole_mass_mₑ": 12, "hole_masses_by_direction_mₑ": {"at 15° from [101]": 6.5, "along b": 12, "at 8° from [10−1]": 49}, "hole_density_of_states_mass_mₑ": 12, "effective_density_of_valence_states_at_300_K_per_cm3": 1.1e+21, "valence_top_at": "zone-boundary point k = (0.5, 0, 0)", "distance_to_the_next_valence_band_eV": 0.0}, "structure": {"cell": {"a": 6.322, "b": 6.004, "c": 9.596, "beta": 93.41}, "sites": [["Na", "4e", 0.0783, 0.122, 0.1569], ["Na", "4e", 0.365, 0.1698, 0.9168], ["Na", "4e", 0.3696, 0.7086, 0.8116], ["Al", "4e", 0.1627, 0.5885, 0.0653], ["O", "4e", 0.1156, 0.0521, 0.3989], ["O", "4e", 0.2544, 0.6436, 0.5355], ["O", "4e", 0.3132, 0.0548, 0.6913]], "relaxed_in": "r²SCAN", "starting_structure": "a calculated one from the Alexandria database"}, "ground_state": {"method": "r²SCAN", "program": "dft", "energy_above_hull_meV_per_atom": 25, "magnetic_order": "none"}, "run_times": {"this_property": ["r²SCAN single point with band energies, 6 runs (28 atoms, 24 k-points): from 10 s (bands at 48 k-points) to 39 s (bands at 320 k-points) on 16 vCPUs, summing to 2.3 min.", "BoltzTraP2, band interpolation and Boltzmann transport (28 atoms, 7 bands, 591 irreducible k-points): 17 s on 4 vCPUs (AMD EPYC).", "Together these used 37 vCPU-minutes."]}}